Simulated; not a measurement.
{"formula": "Y6CuTe2", "space_group": "P-62m", "property": "orbital make-up of the electronic states", "method": {"name": "r²SCAN+rVV10, with Löwdin's projections of the states", "program": "our DFT code", "known_error": "In our tests on 61 crystals, our DFT code and VASP agreed within 0.05 eV on a centre and 1 point on a share nine times in ten, but another choice of orbitals often changes a share by 10 to 60% of itself, and typically moves a centre by 0.1 eV, or by 0.3 for an early metal's d and 0.7 for a metal's p."}, "notes": ["Our DFT code projects the states on free atoms' orbitals, made orthogonal by Löwdin's method, and our own script averages over energy, so counts and shares are approximate.", "A shell's centre is the mean energy of the middle 80% of its filled states, over all its element's atoms, and its marks are the means around their 10% and 90% points. Its count includes its share of the bonds, so a formally empty shell has one too.", "Energies are from the Fermi level, and states are counted down to −12 eV, or −17 for Y 4d, Te 5s and Te 5p. A shell may have gaps between its marks, so its centre is a mean and needn't be a level. Weight in a distant band can pull a mark far out, and the centre too.", "Densities of states are of both spins, and are converged to about 5%, except beside narrow peaks and in dips. Those at the Fermi level are averaged over about 0.1 eV, so beside a steep edge they take in its tail.", "The rest of the states lies in shells that aren't named, such as most elements' outer s, or in no orbital, as between the atoms. Most metals' empty p shells aren't projected on, so their neighbours' counts and shares take in part of that weight.", "The d shell of Y is wide enough to take in part of the neighbours' states, so its weight in the filled states and at the Fermi level can be too high.", "These states are calculated without spin–orbit coupling, which would split Te 5p."], "caution": "The crystal's structure or ground state is in some doubt; see the notes after the results.", "values": {"filled_shells": {"Y 4d": {"electrons_per_atom": 2.2, "centre_eV": -1.57, "lower_mark_eV": -5.2, "upper_mark_eV": -0.2}, "Cu 3d": {"electrons_per_atom": 9.6, "centre_eV": -3.41, "lower_mark_eV": -3.6, "upper_mark_eV": -3.3}, "Te 5s": {"electrons_per_atom": 1.6, "centre_eV": -12.56, "lower_mark_eV": -12.8, "upper_mark_eV": -11.6}, "Te 5p": {"electrons_per_atom": 4.4, "centre_eV": -4.4, "lower_mark_eV": -5.4, "upper_mark_eV": -2.7}}, "states_at_the_fermi_level_per_eV_per_atom": 0.78, "mean_states_per_eV_per_atom_in_ranges_from_the_fermi_level": {"−1.5 to 0 eV": 0.82, "−0.3 to 0 eV": 0.94, "0 to 0.3 eV": 1.0, "0 to 1.5 eV": 0.82}, "shares_at_the_fermi_level_percent": {"Y 4d": 83, "Te 5p": 2, "Cu 3d": 2, "the rest": 13}, "states_at_the_fermi_level_per_eV_per_atom_of_its_element": {"Y 4d": 0.97, "Cu 3d": 0.13, "Te 5s": 0.01, "Te 5p": 0.071}}, "structure": {"cell": {"a": 8.37, "c": 3.978}, "sites": [["Y", "3f", 0.4039, 0, 0], ["Y", "3g", 0.7574, 0, 0.5], ["Cu", "1a", 0, 0, 0], ["Te", "2d", "1/3", "2/3", 0.5]], "relaxed_in": "r²SCAN+rVV10", "starting_structure": "a calculated one from the Alexandria database"}, "ground_state": {"method": "r²SCAN+rVV10", "program": "our DFT code", "energy_above_hull_meV_per_atom": 21, "magnetic_order": "ferrimagnetic", "kind_of_order_is_decided_in_this_method": false}, "notes_on_the_results": {"notes": ["Within 1.5 eV of the Fermi level the density of states, per eV and atom and averaged over about 0.1 eV, is highest (1.12) at +1.25 eV. Within 1.5 eV of the Fermi level it is lowest (0.48) at +0.80 eV.", "The remaining notes are on the crystal's structure and ground state.", "Another structure of this formula, one built by analogy with a form of Lu₆CuTe₂, in space group Pnma, lies 16 meV per atom below the crystal.", "The magnetic order is undecided, since the lowest states are too close to rank with confidence. DFT often gives a metal weak moments that the real one lacks, so this one's may not be real.", "In its magnetic order, a distortion strains the crystal by up to 0.4% and shifts atoms by up to 0.03 Å, which is averaged out in the structure that is given."]}, "run_times": {"this_property": ["Our DFT code, r²SCAN+rVV10 single point with density of states, 2 runs (9 atoms, 1,377-point k-mesh for the density of states, spin-polarised): 2.2 min (225 k-points) and 4.0 min (896 k-points) on 16 vCPUs (AMD EPYC)."]}}